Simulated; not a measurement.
{"formula": "Cs2CuBrCl6", "space_group": "I4/mmm", "property": "relaxed structure and formation energy", "method": {"name": "r²SCAN+rVV10", "program": "dft"}, "notes": ["A learned potential took the relaxation's first steps, and DFT finished it. No distortion of lower symmetry was looked for, except any that an order of spins or orbitals brings, so the crystal may be unstable against one.", "The hull is built from a list of measured and predicted phases of these elements, in the same method. Most of those were relaxed by a learned potential and then loosely by DFT, which in a few left the potential's cell as it was.", "In our tests the cohesive energies of 22 transition metals missed by 0.4 eV per atom on average, and a compound carries its elements' errors in proportion.", "A label such as Cl1 counts that element's sites, in the structure's order.", "The formation energy is relative to bcc Cs, fcc Cu, solid Br₂ and Cl₂ molecules.", "Our list of phases has no other structure of this formula, so none was compared.", "r²SCAN+rVV10 puts Cu's and Ag's filled d levels too high, so such a compound's gap is typically 1 to 2 eV too narrow, and can close."], "structure": {"cell": {"a": 7.488, "c": 10.471}, "sites": [["Cs", "4d", 0, 0.5, 0.25], ["Cu", "2a", 0, 0, 0], ["Br", "2b", 0, 0, 0.5], ["Cl", "4e", 0, 0, 0.2722], ["Cl", "8h", 0.2067, 0.2067, 0]], "relaxed_in": "r²SCAN+rVV10", "before_relaxation": {"source": "a calculated one from the Alexandria database", "space_group": "I4/mmm", "cell": {"a": 7.698, "c": 10.982}, "sites": [["Cs", "4d", 0, 0.5, 0.25], ["Cu", "2a", 0, 0, 0], ["Br", "2b", 0, 0, 0.5], ["Cl", "4e", 0, 0, 0.2813], ["Cl", "8h", 0.2026, 0.2026, 0]]}}, "values": {"formation_energy_eV_per_atom": -1.301, "energy_above_hull_meV_per_atom": 0, "cohesive_energy_eV_per_atom": 2.81, "band_gap_eV": 0.74, "gap_is_direct": true, "least_direct_gap_eV": 0.74, "density_g_per_cm3": 3.52, "volume_Å3_per_atom": 29.36, "magnetic_order": "none", "dimensions_of_bonding": 3, "is_polar": false, "nearest_neighbours_Å": {"Cu–Cl": 2.19, "Br–Cl": 2.39, "Cs–Cl": 3.75}, "neighbours": {"Cs": "12 Cl at 3.75 Å [distorted CsCl₁₂ cuboctahedron]", "Cu": "6 Cl (4 at 2.19 and 2 at 2.85 Å)", "Br": "2 Cl at 2.39 Å (180° apart)", "Cl1": "1 Br at 2.39 Å, 1 Cu at 2.85 Å (Br–Cl–Cu 180°) and 4 Cs at 3.75 Å", "Cl2": "1 Cu at 2.19 Å and 4 Cs at 3.75 Å"}, "lowest_mixture_of_other_formulas": [{"formula": "CsBrCl2", "space_group": "R-3m", "share_of_atoms": 0.4, "formation_energy_eV_per_atom": -1.338, "structure_is_by_analogy": true}, {"formula": "Cs2CuCl7", "space_group": "I4/mmm", "share_of_atoms": 0.333, "formation_energy_eV_per_atom": -1.306, "structure_is_by_analogy": true}, {"formula": "CsCuCl3", "space_group": "P6_122", "share_of_atoms": 0.167, "formation_energy_eV_per_atom": -1.479, "structure_is_from": "the Materials Project"}, {"formula": "CuCl2", "space_group": "C2/m", "share_of_atoms": 0.1, "formation_energy_eV_per_atom": -0.804, "structure_is_from": "the Materials Project"}], "energy_above_that_mixture_meV_per_atom": -4}, "notes_on_the_results": {"notes": ["The relaxed crystal is itself among the listed phases, one from Alexandria.", "No moments survive from a start with parallel spins.", "The band gap is direct, at a point near k = (0.5, 0.5, 0.4). The conduction bands are as low at the zone-boundary point k = (0.5, 0.5, 0), to within 0.01 eV. Here k is in the reciprocal axes of the conventional cell."], "on_the_method": {"known_error": "On compounds with a large volume per atom in our tests, it missed measured formation enthalpies by 0.06 eV per atom and volumes by 1.7% on average. Its competing phases and elements may have used any of our builds. Put on one zero, their energies agreed within 0.13 meV per atom in nine of ten, but about one magnetic run in fifty ended in another state."}}, "run_times": {"relaxation_and_ground_state": ["The learned potential PET-MAD, first guess at the structure, which DFT may not use (10 atoms): 16 s on 4 vCPUs (AMD EPYC).", "r²SCAN+rVV10 single point, 3 runs (10 atoms): from 7 s (3×3×3 k-mesh, spin-polarised) to 12 s (5×5×5 k-mesh) on 4 vCPUs (Intel Xeon), summing to 30 s.", "r²SCAN+rVV10 relaxation (10 atoms, 75 k-points, 6 steps): 9 s on 16 vCPUs (Intel Xeon).", "r²SCAN+rVV10 single point with band energies, 2 runs (10 atoms, 75 k-points): 10 s (bands at 61 k-points) and 13 s (bands at 47 k-points) on 16 vCPUs (Intel Xeon).", "r²SCAN+rVV10 single point with band energies (10 atoms, 75 k-points, bands at 17 k-points): 10 s on 4 vCPUs (Intel Xeon).", "Together these used 12 vCPU-minutes."]}}